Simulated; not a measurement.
{"formula": "SrAuGa", "space_group": "Imm2", "property": "electric field gradients and quadrupole couplings", "method": {"name": "r²SCAN", "program": "our DFT code", "known_error": "These runs use's own PAW data, which differ from the ground state's."}, "notes": ["The gradients are for atoms at rest. Vzz is the tensor's principal value of largest size. A coupling is the size of eQVzz/h, for the isotope's tabulated quadrupole moment Q (Stone, IAEA, INDC(NDS)-0833, 2021). A site's number counts its element's sites in the structure's order.", "Spin–orbit coupling is left out, which can move the gradients at and beside Au. In our tests it moved some heavy elements' by next to nothing, and Bi's in Bi₂Se₃ by over half."], "caution": "Some of these results are doubtful; see the notes after them.", "structure": {"cell": {"a": 4.601, "b": 7.833, "c": 7.952}, "sites": [["Sr", "2a", 0, 0, 0], ["Sr", "2b", 0, 0.5, 0.0883], ["Au", "4d", 0, 0.2166, 0.3837], ["Ga", "4d", 0, 0.3178, 0.7148]], "relaxed_in": "r²SCAN", "starting_structure": "a calculated one from the Open Quantum Materials Database"}, "values": {"sites": {"Sr1": {"Vzz_1e21_V_per_m2": 3.04, "asymmetry": 0.42, "isotope": "87Sr", "quadrupole_coupling_size_MHz": 22.4, "highest_NQR_line_MHz": 3.69}, "Sr2": {"Vzz_1e21_V_per_m2": -2.74, "asymmetry": 0.17, "isotope": "87Sr", "quadrupole_coupling_size_MHz": 20.2, "highest_NQR_line_MHz": 3.36}, "Au": {"Vzz_1e21_V_per_m2": 32.9, "asymmetry": 0.08, "Vzz_axis": "at 89° to its shortest bond (to Ga)", "isotope": "197Au", "quadrupole_coupling_size_MHz": 436, "highest_NQR_line_MHz": 218}, "Ga": {"Vzz_1e21_V_per_m2": 0.91, "asymmetry": 0.07, "isotope": "69Ga", "quadrupole_coupling_size_MHz": 3.77, "highest_NQR_line_MHz": 1.89}}}, "ground_state": {"method": "r²SCAN", "program": "our DFT code", "energy_above_hull_meV_per_atom": 0, "magnetic_order": "none"}, "notes_on_the_results": {"notes": ["Among the atoms of Au, Vzz lies along 2 different directions.", "By Löwdin's projections in our DFT code, Au's d orbitals hold 9.62 electrons, and dxy + dx²−y² − (dxz + dyz)/2 − dz² is −0.06, with z along the axis of Vzz. These counts move charge from anions to cations, so they compare only between sites with like neighbours, and to about 0.03 electron. A positive imbalance makes Vzz more positive, but uneven p orbitals, which aren't counted, often outweigh it.", "The gradient at Au is less sure than the known error says. Those of linear gold(I) were 11 to 38% too small, and those of square-planar gold(III) up to 1.9 mm/s off, most of all where the measured one is near zero.", "At Sr1, Sr2 and Ga, a coarser mesh of k-points may change the gradient by up to a quarter, or by 0.04 × 10²¹ V/m² where it is small.", "The remaining notes are on the crystal's structure and ground state.", "Only estimates put some other structures of this formula higher, so one may still be lower. They rest partly on a stored DFT result in VASP's r²SCAN, shifted by a fit to the scale of our DFT code's r²SCAN, and partly on a structure that a learned potential relaxed, and DFT didn't."]}, "run_times": {"this_property": ["Our DFT code, r²SCAN single point with electric field gradients (6 atoms, 2,916 k-points): 71 s on 4 vCPUs (Intel Xeon).", "Our DFT code, r²SCAN single point with electric field gradients on a coarser k-mesh as a check (6 atoms, 1,296 k-points): 55 s on 4 vCPUs (Intel Xeon).", "Our DFT code, r²SCAN single point (6 atoms, 720 k-points): 38 s on 4 vCPUs (AMD EPYC).", "Together these used 11 vCPU-minutes."]}}